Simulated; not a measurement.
{"formula": "Rb2NaPbCl5", "space_group": "Cmc2_1", "property": "Bader charges", "method": {"name": "r²SCAN+rVV10, with Bader's analysis of the density", "program": "our DFT code", "known_error": "In our tests on over 100 crystals, our DFT code's and VASP's mean charges of an element differed by 0.01 e in the median, and by about 0.3 e at most, in perchlorates, where our DFT code's match a calculation with all the electrons."}, "notes": ["Sites are numbered by element in the order of the structure's list, and are given only where an element's atoms differ by 0.05 e or more.", "A Bader charge is not an oxidation state: in a salt it's usually smaller, and in an alloy it also counts how the atoms share the space.", "Our own script averages the atoms' charges, and gives any maximum of the density on a bond between two like atoms of a non-metal or metalloid to those atoms.", "The values leave out spin–orbit coupling.", "The remaining notes are on the crystal's structure and ground state.", "Without spin–orbit coupling, the gap in r²SCAN+rVV10 of a halide of Tl or Pb is typically about 10% too narrow.", "With spin–orbit coupling a gap in r²SCAN+rVV10 is usually too narrow, so it needn't be nearer the real one than the gap without."], "caution": "The crystal's structure or ground state is in some doubt; see the notes after the results.", "values": {"mean_charges_e": {"Rb": 0.86, "Na": 0.87, "Pb": 1.32, "Cl": -0.78}, "charges_of_unlike_sites_e": {"Cl1": -0.78, "Cl2": -0.73, "Cl3": -0.74, "Cl4": -0.8, "Cl5": -0.85}, "mean_basin_volumes_Å3": {"Rb": 27.6, "Na": 9.8, "Pb": 24.7, "Cl": 35.7}}, "structure": {"cell": {"a": 4.419, "b": 18.653, "c": 13.033}, "sites": [["Rb", "4a", 0, 0.1067, 0], ["Rb", "4a", 0, 0.128, 0.3945], ["Na", "4a", 0, 0.4824, 0.224], ["Pb", "4a", 0, 0.2141, 0.6862], ["Cl", "4a", 0, 0.0665, 0.6432], ["Cl", "4a", 0, 0.2806, 0.0398], ["Cl", "4a", 0, 0.3076, 0.3304], ["Cl", "4a", 0, 0.3709, 0.6925], ["Cl", "4a", 0, 0.4962, 0.9217]], "relaxed_in": "r²SCAN+rVV10", "starting_structure": "a calculated one from the Alexandria database"}, "ground_state": {"method": "r²SCAN+rVV10", "program": "our DFT code", "energy_above_hull_meV_per_atom": 37, "magnetic_order": "none"}, "notes_on_the_results": {"notes": ["The remaining notes are on the crystal's structure and ground state.", "The crystal's relaxation moved far from the starting structure.", "Started from a learned potential's guess instead, DFT relaxes the crystal into another form, with space group Cmcm and 29.09 Å³ per atom, which is 5 meV per atom lower, and which the energy above the hull doesn't count."]}, "run_times": {"this_property": ["Our DFT code, r²SCAN+rVV10 single point with Bader charges (18 atoms, 80 k-points): 19 s on 16 vCPUs (Intel Xeon)."]}}